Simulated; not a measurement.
{"formula": "Rb4KBr5", "space_group": "Immm", "property": "spin–orbit splittings at the band edges", "method": {"name": "r²SCAN with spin–orbit coupling", "program": "dft", "known_error": "In our tests on 11 semiconductors with no atom heavier than tellurium, r²SCAN's split-off energies were typically 5% under the measured ones (in Carrier and Wei, arXiv:cond-mat/0403409), while its gaps are usually too narrow, and its spin splittings have had only one test against measurement (Sakano et al., arXiv:1205.3005)."}, "notes": ["The bands, and so the gap, were made self-consistent with spin–orbit coupling, with no atom moved.", "The crystal has an inversion, which with time reversal keeps every level twofold, so no band's spins are split.", "The remaining notes are on the crystal's structure and ground state.", "The gap of a halide in r²SCAN+rVV10 is typically 25 to 35% too narrow, by our tests."], "caution": "Some of these results are doubtful; see the notes after them.", "values": {"r²SCAN_gap_without_the_coupling_eV": 4.99, "r²SCAN_gap_with_the_coupling_eV": 4.84, "valence_top_at": "Γ", "conduction_bottom_at": "Γ", "valence_spin_splitting_meV": 0, "valence_spin_splitting_coefficient_α_eV_Å": 0, "conduction_spin_splitting_meV": 0, "conduction_spin_splitting_coefficient_α_eV_Å": 0}, "structure": {"cell": {"a": 4.792, "b": 6.795, "c": 24.016}, "sites": [["Rb", "4i", 0, 0, 0.1973], ["Rb", "4i", 0, 0, 0.4004], ["K", "2a", 0, 0, 0], ["Br", "2d", 0.5, 0, 0.5], ["Br", "4j", 0.5, 0, 0.0948], ["Br", "4j", 0.5, 0, 0.2987]], "relaxed_in": "r²SCAN+rVV10", "starting_structure": "a calculated one from the Alexandria database"}, "ground_state": {"method": "r²SCAN+rVV10", "program": "dft", "energy_above_hull_meV_per_atom": 5, "magnetic_order": "none"}, "notes_on_the_results": {"notes": ["Without the coupling, the valence edge at Γ has three levels within 9.0 meV. With it, the second pair of levels there lies 3.8 meV lower than the first, and the third 221 meV lower. The closest fit to one threefold level has a split-off energy of 219 meV. That doesn't count as a value, since without the coupling another level lies only 163 meV beyond them, and may be among those pairs.", "Without the coupling, the conduction edge isn't a threefold level that lies clear of the other bands, so it gets no split-off energy."]}, "run_times": {"this_property": ["r²SCAN single point, 2 runs (10 atoms): 10 s (25 k-points) and 18 s (96 k-points) on 4 vCPUs (Intel Xeon).", "r²SCAN single point with band energies (10 atoms, 25 k-points, bands at 59 k-points): 11 s on 16 vCPUs (Intel Xeon).", "r²SCAN single point with band energies (10 atoms, 25 k-points, bands at 4 k-points): 11 s on 4 vCPUs (Intel Xeon).", "r²SCAN+SOC single point with band energies (10 atoms, 25 k-points, with a search for the band edges over many further k-points): 13 s on 16 vCPUs (Intel Xeon).", "Together these used 9.0 vCPU-minutes."]}}